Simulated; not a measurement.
{"material": "amorphous SiO₂/largely crystalline HfO₂ with an oxide layer of 75% Pr and 25% Sr", "family": "dipole layers between amorphous silica and largely crystalline hafnia", "design": {"dopant": "Sr", "codopant": "Pr", "share": 75}, "added_cations_1e14_per_cm2": {"Pr": 5.44, "Sr": 1.81}, "method": "Learned potentials made this structure. NEP89 quenched the two films, and PET-MAD relaxed them, and then, with every mass set to 25 u, melted the middle of the stack at 5000 K, held it at 3200 K for 4.5 ps, cooled it to 1400 K in 9 ps and then to 100 K, and relaxed it. r²SCAN in our DFT code at 500 eV (PAW, Γ point, dipole correction) then relaxed it for up to 12 steps, towards 0.12 eV/Å. Atoms tagged 0 stayed where the potentials put them, and those tagged 2 moved as one body. The undoped stacks' and crystalline oxides' values were calculated beforehand in our DFT code, with the same PAW files. A threshold shift is the vacuum step of a blank, which is the same stack with a layer of HfO₂, less this stack's. The learned potential is poor for open 4f shells, so it melted La in place of Pr, and only the DFT relaxation tells the two apart. There Pr is trivalent, with its 4f electrons held in the core, so their levels are left out of the gap.", "check_against_measurements": "This method missed its check: for six elements, differences between mean shifts were 0.32 V off, where 0.25 was allowed and predicting no change gives 0.44. That supports a large change's direction, and not its size. The other quantities are unchecked. No measured shift was compared for Pr. Measured with Sr alone, in other stacks: the most negative of five caps of unknown dose (Kirsch et al., Applied Physics Letters, 2008), whose shifts were 0.25 to 0.6 V in size (Sivasubramani et al., VLSI Symposium 2007).", "limits": "There is no silicon channel, gate metal or fixed charge, and the layer was put at the interface by hand. The potentials have no explicit long-range electrostatics. PET-MAD's energies favour large dipoles more than r²SCAN's do, so it probably exaggerates differences between layers. The slab's free faces can set its gap. The melt's height is fixed by an assumed volume for each oxide, which the added thickness mostly repeats.", "note": "This is one small glass. Its step scatters from glass to glass by 0.6 to 1.2 V, depending on the layer, so only the mean of many is a prediction. A state's shares are as our DFT code divides it among the atoms, and another division would give other shares.", "caution": "Some of these results are doubtful; see the notes after them.", "zero_of_the_shifts": "The blank only adds HfO₂ to HfO₂, which should shift nothing, yet its vacuum step lies 0.26 ± 0.05 V from that of the stack with no layer, for an unknown cause. So the zero of these shifts is unsure by about that much, and those from the blank were mostly more negative than the measured ones.", "threshold_shift_of_all_cells_V": {"mean": -0.801, "standard_error": 0.067, "cells": 128, "mean_from_the_stack_with_no_layer": -0.536}, "r2SCAN": {"vacuum_step_hafnia_less_silica_eV": -0.209, "slab_gap_eV": 4.047, "highest_filled_state_shares": {"O": 0.94, "Si": 0.0, "Hf": 0.05, "Sr": 0.0, "Pr": 0.01}, "lowest_empty_state_shares": {"O": 0.7, "Si": 0.27, "Hf": 0.01, "Sr": 0.01, "Pr": 0.02}, "threshold_shift_V": -1.383, "largest_force_left_eV_per_angstrom": 0.077, "dopants": {"Pr": {"effective_coordination_number": 5.86, "oxygen_bond_angstrom": 2.436, "share_of_its_oxygens_on_Si": 0.39, "share_of_its_oxygens_on_Hf": 0.68}, "Sr": {"effective_coordination_number": 5.19, "oxygen_bond_angstrom": 2.506, "share_of_its_oxygens_on_Si": 0.5, "share_of_its_oxygens_on_Hf": 0.58}}, "Si_O_Si_bridges": 43, "oxygens_on_one_Si": 10, "O_O_bonds": 0}, "structure_from_the_learned_potentials": {"cell_angstrom": [10.5, 10.5, 29.0], "elements": "O O O Si O O Si O O Si Si Si O O Si Si O Si O Si O Si Si Si O O Si O Si O O O Si Si O O Si O O Si O O Si O O O O O O O O O O Si O Si Si O O Si O O O O O O O O Si O O O O O O O Hf Hf Hf Hf Hf Hf O Hf O Hf O O O O Hf O Hf O O O Hf O O Hf O O O O O O Hf Hf O O O O Hf Hf O O O O O O O O O O Hf O O O O O Hf Hf Hf Hf O Hf O Hf O O O O O Hf O O O O O Sr O O Pr O Pr O Pr Pr O Pr O Pr Sr", "tags": "1001000010000011101111011111001000101000010000101111001100011000011101012112222121111112122211222211221111112121212121112122212122112222121212211111111111111111111", "positions_angstrom": [[0.143, 0.968, 12.27], [1.394, 6.51, 7.265], [8.62, 4.161, 5.008], [0.414, 6.898, 10.927], [8.257, 10.079, 8.548], [5.277, 7.773, 5.48], [3.845, 8.242, 6.048], [9.301, 0.424, 6.446], [3.768, 4.443, 11.538], [4.896, 7.31, 8.758], [1.675, 0.043, 8.634], [8.517, 4.153, 8.136], [9.757, 8.275, 7.179], [2.667, 0.768, 7.597], [7.597, 0.612, 9.76], [3.909, 1.214, 15.409], [5.243, 1.936, 14.801], [6.628, 7.547, 6.334], [4.172, 5.98, 9.367], [1.638, 0.677, 11.746], [4.25, 2.244, 9.911], [6.43, 8.376, 10.898], [4.367, 3.67, 6.051], [1.528, 8.636, 13.14], [8.515, 1.302, 10.936], [9.703, 5.974, 11.51], [8.111, 5.807, 10.911], [0.58, 8.171, 11.886], [2.022, 5.938, 5.883], [6.277, 7.185, 7.901], [6.821, 9.983, 10.729], [3.202, 4.806, 5.916], [3.911, 0.792, 6.586], [8.727, 9.536, 7.097], [2.668, 7.609, 13.663], [3.847, 7.892, 7.652], [9.053, 1.376, 12.523], [3.892, 2.138, 5.628], [4.679, 3.568, 7.64], [0.535, 7.675, 7.986], [0.061, 2.708, 6.177], [7.273, 5.279, 12.131], [7.195, 4.681, 5.678], [7.486, 8.92, 6.266], [1.434, 8.998, 8.23], [0.747, 5.16, 5.166], [8.233, 0.255, 13.437], [3.81, 9.864, 5.805], [10.488, 7.175, 9.408], [6.623, 1.867, 9.278], [5.12, 8.324, 9.938], [2.467, 2.087, 11.839], [7.202, 4.192, 7.216], [10.064, 4.243, 5.828], [7.596, 7.331, 10.472], [3.04, 5.323, 10.304], [5.148, 2.332, 8.568], [7.341, 6.294, 5.617], [0.371, 0.977, 8.432], [3.185, 3.051, 10.798], [1.94, 0.172, 10.216], [2.702, 7.331, 5.293], [9.688, 4.899, 7.279], [8.979, 2.593, 8.253], [5.714, 4.137, 5.2], [1.929, 6.3, 10.893], [2.318, 3.962, 9.719], [8.256, 4.886, 9.552], [9.943, 1.676, 7.301], [0.514, 9.02, 14.337], [5.21, 1.019, 7.582], [2.315, 10.008, 12.644], [10.078, 0.837, 23.992], [6.721, 0.312, 16.738], [8.543, 9.635, 18.226], [1.329, 3.23, 21.976], [3.081, 4.648, 22.457], [1.329, 1.985, 23.564], [8.334, 7.23, 23.567], [3.083, 5.882, 17.3], [6.581, 4.649, 22.457], [10.122, 0.409, 18.574], [1.483, 6.916, 16.737], [8.303, 3.598, 19.568], [6.13, 6.813, 19.639], [10.266, 5.962, 17.212], [6.575, 4.211, 20.336], [8.34, 8.479, 21.985], [4.291, 10.096, 15.241], [1.33, 5.758, 22.177], [10.081, 9.894, 22.47], [1.332, 8.479, 21.984], [5.674, 8.852, 16.423], [10.071, 4.34, 20.317], [10.084, 8.526, 23.946], [3.08, 8.528, 23.94], [8.33, 1.983, 23.562], [3.078, 3.28, 23.932], [9.31, 7.025, 15.91], [6.626, 5.487, 17.501], [10.079, 3.279, 23.937], [4.829, 0.509, 22.173], [10.133, 0.702, 16.558], [2.963, 2.232, 19.781], [5.325, 1.609, 19.246], [3.111, 4.637, 20.377], [4.83, 8.187, 19.898], [4.717, 3.511, 19.786], [4.832, 5.762, 22.169], [1.593, 9.967, 18.358], [6.578, 3.279, 23.928], [10.29, 9.699, 20.302], [3.078, 9.896, 22.466], [6.881, 0.373, 18.733], [3.085, 6.085, 23.985], [0.525, 2.214, 18.652], [8.332, 0.506, 22.178], [3.237, 4.931, 15.567], [6.865, 7.519, 17.28], [4.77, 4.77, 18.143], [3.08, 0.839, 23.988], [0.082, 7.203, 19.033], [1.328, 0.507, 22.179], [4.827, 3.236, 21.974], [6.58, 9.897, 22.465], [2.498, 1.588, 14.753], [6.582, 6.086, 23.984], [4.882, 9.565, 18.294], [8.336, 3.23, 21.976], [8.332, 5.759, 22.173], [1.421, 8.442, 19.79], [3.463, 0.576, 18.848], [4.828, 1.985, 23.558], [4.833, 7.232, 23.563], [10.081, 6.084, 23.989], [10.082, 4.645, 22.462], [1.573, 4.606, 18.017], [1.332, 7.231, 23.568], [8.452, 1.553, 19.332], [6.583, 8.528, 23.937], [3.17, 9.694, 20.384], [4.831, 8.484, 21.981], [6.578, 0.839, 23.986], [1.4, 3.612, 19.792], [7.254, 3.385, 17.796], [5.859, 8.206, 12.377], [3.511, 1.38, 17.015], [4.282, 7.337, 16.239], [6.538, 9.568, 20.281], [8.779, 5.296, 14.016], [9.983, 4.292, 16.066], [8.491, 5.481, 18.449], [4.375, 6.118, 14.128], [3.112, 7.343, 19.124], [8.312, 7.744, 19.657], [6.744, 8.824, 14.784], [5.91, 10.292, 13.262], [1.108, 2.686, 16.231], [8.855, 2.718, 13.425], [7.326, 2.562, 15.641], [6.676, 4.939, 15.594], [8.971, 9.306, 15.471], [2.191, 9.047, 16.025]]}, "structure_after_r2SCAN": {"cell_angstrom": [10.5, 10.5, 29.0], "elements": "O O O Si O O Si O O Si Si Si O O Si Si O Si O Si O Si Si Si O O Si O Si O O O Si Si O O Si O O Si O O Si O O O O O O O O O O Si O Si Si O O Si O O O O O O O O Si O O O O O O O Hf Hf Hf Hf Hf Hf O Hf O Hf O O O O Hf O Hf O O O Hf O O Hf O O O O O O Hf Hf O O O O Hf Hf O O O O O O O O O O Hf O O O O O Hf Hf Hf Hf O Hf O Hf O O O O O Hf O O O O O Sr O O Pr O Pr O Pr Pr O Pr O Pr Sr", "tags": "1001000010000011101111011111001000101000010000101111001100011000011101012112222121111112122211222211221111112121212121112122212122112222121212211111111111111111111", "positions_angstrom": [[0.424, 0.861, 12.042], [1.394, 6.51, 7.265], [8.62, 4.161, 5.008], [0.41, 6.873, 10.86], [8.257, 10.079, 8.548], [5.277, 7.773, 5.48], [3.845, 8.242, 6.048], [9.301, 0.424, 6.446], [3.856, 4.471, 11.503], [4.896, 7.31, 8.758], [1.675, 0.043, 8.634], [8.517, 4.153, 8.136], [9.757, 8.275, 7.179], [2.667, 0.768, 7.597], [7.639, 0.612, 9.747], [4.75, 1.012, 15.197], [6.064, 1.708, 14.528], [6.628, 7.547, 6.334], [4.19, 5.971, 9.354], [1.953, 0.595, 11.683], [4.364, 2.229, 9.954], [6.428, 8.362, 10.855], [4.367, 3.67, 6.051], [1.976, 8.436, 12.879], [8.622, 1.23, 10.912], [9.66, 6.028, 11.479], [8.073, 5.821, 10.902], [0.775, 8.134, 11.766], [2.022, 5.938, 5.883], [6.277, 7.185, 7.901], [6.882, 9.956, 10.713], [3.202, 4.806, 5.916], [3.911, 0.792, 6.586], [8.727, 9.536, 7.097], [3.128, 7.343, 13.121], [3.847, 7.892, 7.652], [9.437, 1.435, 12.367], [3.892, 2.138, 5.628], [4.679, 3.568, 7.64], [0.535, 7.675, 7.986], [0.061, 2.708, 6.177], [7.194, 5.358, 12.138], [7.195, 4.681, 5.678], [7.486, 8.92, 6.266], [1.434, 8.998, 8.23], [0.747, 5.16, 5.166], [8.832, 0.44, 13.527], [3.81, 9.864, 5.805], [10.428, 7.172, 9.369], [6.667, 1.857, 9.252], [5.101, 8.342, 9.928], [2.672, 2.05, 11.899], [7.202, 4.192, 7.216], [10.064, 4.243, 5.828], [7.568, 7.309, 10.37], [3.056, 5.269, 10.252], [5.148, 2.332, 8.568], [7.341, 6.294, 5.617], [0.371, 0.977, 8.432], [3.303, 3.029, 10.834], [2.172, 0.217, 10.122], [2.702, 7.331, 5.293], [9.688, 4.899, 7.279], [8.979, 2.593, 8.253], [5.714, 4.137, 5.2], [1.839, 6.134, 10.743], [2.419, 3.856, 9.71], [8.235, 4.85, 9.571], [9.943, 1.676, 7.301], [1.168, 8.771, 14.215], [5.21, 1.019, 7.582], [2.664, 9.865, 12.422], [11.207, 0.522, 23.64], [7.767, 0.044, 16.369], [9.62, 9.328, 17.871], [2.458, 2.915, 21.624], [4.21, 4.332, 22.105], [2.458, 1.669, 23.212], [9.463, 6.914, 23.215], [4.137, 5.515, 16.81], [7.71, 4.333, 22.104], [11.195, 0.136, 18.278], [2.518, 6.594, 16.394], [9.42, 3.282, 19.271], [7.233, 6.488, 19.329], [11.3, 5.697, 16.924], [7.673, 3.904, 19.99], [9.469, 8.163, 21.632], [5.164, 9.887, 15.097], [2.459, 5.442, 21.824], [11.21, 9.578, 22.118], [2.461, 8.164, 21.632], [6.545, 8.469, 16.086], [11.199, 4.041, 19.99], [11.213, 8.21, 23.594], [4.209, 8.212, 23.588], [9.459, 1.667, 23.21], [4.207, 2.965, 23.58], [10.237, 6.839, 15.804], [7.682, 5.196, 17.339], [11.208, 2.963, 23.585], [5.958, 0.194, 21.821], [11.146, 0.475, 16.291], [4.062, 1.918, 19.515], [6.393, 1.304, 18.866], [4.23, 4.341, 20.033], [5.938, 7.884, 19.546], [5.816, 3.195, 19.442], [5.961, 5.446, 21.817], [2.676, 9.674, 18.016], [7.706, 2.963, 23.576], [11.382, 9.387, 19.962], [4.207, 9.58, 22.114], [7.937, 0.075, 18.363], [4.214, 5.769, 23.633], [1.6, 1.918, 18.38], [9.461, 0.19, 21.826], [4.174, 4.585, 15.124], [7.775, 7.252, 16.986], [5.794, 4.469, 17.801], [4.208, 0.524, 23.636], [1.179, 6.902, 18.738], [2.457, 0.192, 21.827], [5.956, 2.92, 21.621], [7.708, 9.581, 22.113], [3.348, 1.263, 14.489], [7.71, 5.77, 23.632], [5.944, 9.298, 17.944], [9.465, 2.915, 21.624], [9.461, 5.443, 21.821], [2.544, 8.131, 19.44], [4.516, 0.293, 18.522], [5.957, 1.67, 23.206], [5.962, 6.916, 23.211], [11.21, 5.768, 23.637], [11.21, 4.33, 22.109], [2.66, 4.269, 17.65], [2.461, 6.915, 23.216], [9.511, 1.234, 19.004], [7.712, 8.212, 23.585], [4.281, 9.4, 20.043], [5.96, 8.168, 21.629], [7.706, 0.523, 23.634], [2.522, 3.328, 19.464], [8.333, 3.108, 17.536], [5.962, 8.132, 12.35], [4.423, 1.304, 16.773], [5.165, 7.07, 15.707], [7.643, 9.258, 19.915], [9.46, 5.293, 13.954], [10.944, 4.092, 15.724], [9.576, 5.215, 18.223], [5.078, 5.98, 13.489], [4.222, 7.083, 18.76], [9.423, 7.478, 19.335], [7.647, 8.527, 14.454], [6.677, 10.201, 13.243], [2.05, 2.455, 16.001], [9.342, 2.876, 13.074], [8.193, 2.355, 15.329], [7.675, 4.688, 15.43], [9.741, 9.136, 15.422], [3.029, 8.765, 15.665]]}, "notes_on_the_results": {"known_limit": "Where our DFT code holds a lanthanide's 4f shell in the core, it uses pslibrary's PAW files with an added f projector. That projector was set by agreement with VASP, so a repeat in VASP isn't wholly independent. "}, "run_times": ["melt and quench of 2 cells with the learned potential PET-MAD, 64 runs (163 atoms): 2,326 to 5,967 s each on 4 vCPUs (AMD EPYC, Intel Xeon).", "r²SCAN relaxation in our DFT code, 128 runs (163 atoms): 181 to 1,067 s each on 16 vCPUs (AMD EPYC, Intel Xeon).", "HSE06 single point in our DFT code, 4 runs (163 atoms): 485 to 1,467 s each on 16 vCPUs (AMD EPYC, Intel Xeon)."]}